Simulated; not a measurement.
{"material": "amorphous Nb₅₂Ge₂₄Ti₂₄ oxide", "family": "optical oxide films and glasses", "design": {"base": "Nb", "second": "Ti", "second_percent": 24, "third": "Ge", "third_percent": 24, "fourth": null, "fourth_percent": 0}, "nominal_atomic_percent": {"Ge": 7.36, "Nb": 15.95, "O": 69.33, "Ti": 7.36}, "method": "One cell of this glass, which learned potentials quenched from the melt and DFT then relaxed. One cell's values scatter about the glass's. Springs kept the hot anions from pairing. So fast a quench leaves more disorder than a real glass has, and the composition may really crystallise or unmix. VASP then calculated the cells in r²SCAN+rVV10 at one k-point, without spin. A cell counts as relaxed if no force is over 0.15 eV/Å. A learned potential proposes how the ions follow a strain or a field, and directions in which it slides are pinned. That can leave one cell's modulus a fifth too high. The moduli are Voigt's averages, an upper bound. Neighbours are counted within 1.32 times the cation's usual distance to its three nearest anions, and their means are over the cations. The mean bond length averages each kind of bond's median. The formation energy is from the elements' crystals and molecules, whose runs had their own cutoff and k-meshes, with no correction. The electrons' responses are plain r²SCAN's. The spectrum is of independent electrons on a finer mesh, with the empty bands raised by HSE06's shift. Tauc's line is fitted where α is 30,000 to 200,000 per cm, and no gap is given where it ends well below the cells' lowest transitions. The index is at 633 nm, from ε∞ in a finite field, with that spectrum's dispersion.", "check_against_measurements": {"summary": "Against measurements on dense films and bulk glasses of oxides and oxynitrides, this method's mean error, and its root-mean-square error in a change, were: density 1% low and 5% (45 cases); Young's modulus 18% low and 21% (29 cases); index 1% high and 3% (34 cases); dielectric constant κ 3% low and 37% (76 cases); Tauc gap 13% low and 23% (31 cases, and 1 with no value). Over amorphous materials of all sorts, they were 1% high and 2% for 50 bond lengths, and 1% high and 13% for 53 coordination numbers. No formation energy or thermal conductivity was compared.", "properties": {"density": {"bar": "met", "least_change_taken_as_resolved": "12%"}, "Young's modulus": {"bar": "missed, with an error in a change of 21% (23% among films), against a bar of 11% and 64% for predicting no change", "least_change_taken_as_resolved": "26%"}, "refractive index": {"bar": "missed, with an error in a change of 4.1% among films, against a bar of 3.5% and 19% for predicting no change", "least_change_taken_as_resolved": "7%"}, "dielectric constant κ": {"bar": "missed, with an error in a change of 37% (45% among films), against a bar of 15% and 90% for predicting no change", "least_change_taken_as_resolved": "57%"}, "Tauc gap": {"bar": "missed, with an error in a change of 23%, against a bar of 9% and 39% for predicting no change", "least_change_taken_as_resolved": "26%"}, "mean bond length": {"bar": "missed, with an error in a change of 2.7% among films, against a bar of 2% and 22% for predicting no change", "least_change_taken_as_resolved": "4%"}, "mean coordination number": {"bar": "missed, with an error in a change of 13% (15% among films), against a bar of 10% and 69% for predicting no change", "least_change_taken_as_resolved": "17%"}}}, "atoms_in_the_cell": {"Ge": 7, "Nb": 16, "O": 68, "Ti": 7}, "density_g_per_cm3": 4.018, "youngs_modulus_gpa": 68.195, "mean_coordination": 5.033, "mean_bond_length_angstrom": 1.894, "formation_energy_ev_per_atom": -2.681, "static_dielectric_constant": 18.897, "refractive_index": 2.082, "tauc_gap_ev": 4.302, "bulk_modulus_gpa": 46.721, "shear_modulus_gpa": 27.132, "electronic_dielectric_constant": 4.123, "hse06_gap_between_levels_at_gamma_ev": 4.235, "failures": [], "structure_from_the_learned_potential": {"cubic_cell_side_angstrom": 11.239, "positions_angstrom": {"Ge": [[8.253, 1.311, 6.876], [10.832, 5.859, 3.957], [2.778, 2.281, 5.952], [6.366, 10.515, 10.359], [5.358, 0.889, 1.552], [2.715, 1.92, 2.973], [5.77, 6.684, 9.298]], "Nb": [[1.004, 10.115, 3.351], [3.73, 4.155, 8.533], [2.926, 10.046, 6.118], [5.553, 4.436, 0.715], [0.087, 8.11, 8.833], [7.843, 9.123, 7.65], [8.864, 8.704, 3.313], [2.217, 6.588, 6.02], [8.286, 3.609, 9.175], [1.445, 7.859, 0.593], [5.44, 8.422, 4.976], [0.442, 4.795, 10.01], [10.735, 3.525, 2.033], [6.624, 5.245, 6.364], [9.044, 8.997, 11.025], [9.746, 0.56, 1.742]], "O": [[7.256, 3.979, 10.577], [3.585, 1.292, 1.619], [2.674, 7.076, 1.93], [7.473, 3.092, 3.698], [7.807, 5.439, 4.989], [9.367, 2.524, 6.259], [9.432, 6.844, 3.619], [9.281, 4.637, 1.847], [10.852, 6.234, 9.038], [5.82, 6.162, 10.924], [4.398, 3.851, 10.197], [5.055, 10.279, 1.644], [1.209, 9.668, 5.317], [7.822, 1.929, 8.466], [0.427, 6.528, 5.291], [9.341, 8.644, 9.118], [3.769, 2.693, 7.376], [8.816, 8.221, 1.512], [5.851, 0.99, 3.247], [9.432, 10.758, 0.033], [7.253, 8.632, 4.132], [10.867, 0.547, 5.526], [7.12, 9.015, 10.934], [5.738, 2.701, 1.239], [0.42, 3.821, 0.398], [1.861, 4.106, 9.059], [5.612, 6.777, 5.882], [8.592, 10.689, 2.684], [2.769, 9.605, 3.11], [1.419, 6.161, 11.005], [9.217, 8.606, 6.422], [1.197, 2.961, 5.755], [8.892, 10.927, 6.95], [10.387, 9.514, 4.169], [10.811, 8.082, 10.977], [4.292, 7.62, 9.181], [3.771, 2.365, 4.448], [7.047, 7.475, 8.421], [5.759, 3.805, 5.721], [9.673, 2.239, 0.911], [10.116, 3.728, 9.506], [7.901, 4.781, 7.777], [0.523, 5.545, 2.478], [3.944, 4.72, 1.634], [1.698, 3.325, 2.687], [3.39, 8.029, 5.645], [6.844, 1.248, 5.851], [3.131, 8.869, 0.33], [6.468, 9.238, 6.475], [3.11, 9.723, 7.89], [5.354, 5.291, 8.223], [10.315, 4.171, 4.128], [4.535, 10.148, 5.145], [2.598, 0.612, 6.342], [0.193, 11.109, 1.829], [1.708, 0.677, 3.69], [3.022, 5.34, 7.074], [7.211, 10.544, 8.825], [4.996, 7.901, 3.234], [0.044, 9.695, 7.728], [6.547, 0.621, 0.201], [0.587, 8.638, 2.118], [4.674, 10.398, 9.989], [1.337, 7.429, 7.511], [2.752, 5.606, 4.328], [6.647, 5.191, 2.159], [1.567, 8.727, 9.873], [10.405, 1.892, 3.225]], "Ti": [[10.788, 2.267, 5.121], [6.117, 2.21, 4.518], [7.997, 4.755, 3.226], [2.48, 5.335, 2.607], [10.471, 10.035, 6.151], [3.481, 9.124, 9.607], [4.039, 8.899, 2.025]]}}, "structure_relaxed_by_dft": {"cubic_cell_side_angstrom": 11.22, "positions_angstrom": {"Ge": [[8.219, 1.296, 6.859], [10.832, 5.87, 3.997], [2.787, 2.313, 5.934], [6.358, 10.49, 10.322], [5.356, 0.88, 1.539], [2.714, 1.93, 2.945], [5.76, 6.675, 9.276]], "Nb": [[1.009, 10.095, 3.309], [3.738, 4.112, 8.525], [2.917, 10.036, 6.098], [5.537, 4.431, 0.714], [0.088, 8.075, 8.85], [7.85, 9.088, 7.621], [8.848, 8.713, 3.336], [2.24, 6.567, 6.058], [8.268, 3.593, 9.168], [1.444, 7.841, 0.574], [5.427, 8.41, 4.978], [0.424, 4.768, 9.967], [10.721, 3.542, 2.059], [6.619, 5.23, 6.36], [8.993, 8.959, 11.006], [9.701, 0.568, 1.713]], "O": [[7.251, 4.002, 10.579], [3.577, 1.287, 1.588], [2.671, 7.068, 1.912], [7.455, 3.061, 3.696], [7.807, 5.434, 4.978], [9.327, 2.51, 6.221], [9.464, 6.905, 3.671], [9.262, 4.662, 1.889], [10.779, 6.206, 9.029], [5.762, 6.169, 10.918], [4.401, 3.818, 10.189], [5.054, 10.253, 1.625], [1.223, 9.614, 5.276], [7.775, 1.924, 8.45], [0.439, 6.538, 5.342], [9.334, 8.628, 9.092], [3.79, 2.641, 7.369], [8.779, 8.235, 1.535], [5.841, 0.964, 3.242], [9.35, 10.727, 0.023], [7.223, 8.629, 4.133], [10.915, 0.56, 5.559], [7.07, 8.955, 10.892], [5.735, 2.697, 1.25], [0.42, 3.878, 0.41], [1.863, 4.089, 9.03], [5.602, 6.75, 5.877], [8.576, 10.714, 2.72], [2.781, 9.596, 3.081], [1.418, 6.18, 10.935], [9.191, 8.595, 6.357], [1.202, 2.995, 5.742], [8.894, 10.902, 6.924], [10.37, 9.568, 4.164], [10.774, 8.06, 10.959], [4.298, 7.64, 9.112], [3.773, 2.394, 4.415], [7.071, 7.429, 8.401], [5.756, 3.784, 5.726], [9.68, 2.269, 0.91], [10.107, 3.684, 9.48], [7.901, 4.77, 7.773], [0.519, 5.568, 2.493], [3.922, 4.692, 1.636], [1.678, 3.333, 2.682], [3.406, 8.021, 5.699], [6.799, 1.208, 5.845], [3.172, 8.795, 0.301], [6.432, 9.199, 6.493], [3.045, 9.744, 7.883], [5.352, 5.269, 8.214], [10.325, 4.175, 4.147], [4.53, 10.135, 5.119], [2.591, 0.625, 6.255], [0.159, 11.081, 1.795], [1.697, 0.68, 3.646], [3.058, 5.259, 7.027], [7.237, 10.516, 8.808], [4.97, 7.862, 3.235], [0.068, 9.605, 7.686], [6.562, 0.606, 0.202], [0.575, 8.607, 2.122], [4.656, 10.409, 9.961], [1.398, 7.351, 7.59], [2.747, 5.631, 4.321], [6.604, 5.199, 2.174], [1.532, 8.801, 9.902], [10.394, 1.899, 3.228]], "Ti": [[10.777, 2.271, 5.114], [6.085, 2.183, 4.511], [7.945, 4.732, 3.231], [2.474, 5.336, 2.608], [10.482, 10.031, 6.117], [3.464, 9.129, 9.58], [4.056, 8.858, 2.006]]}}, "run_times": ["melt and quench on the learned potential PET-MAD-S 1.6 (with VASP's single points, to correct its pressure), 6 runs (98 to 104 atoms): 6,777 to 8,440 s each on 4 vCPUs (AMD EPYC).", "r²SCAN+rVV10 relaxation in VASP, 6 runs (98 to 104 atoms): 574 to 2,144 s each on 16 vCPUs (AMD EPYC, Intel Xeon).", "r²SCAN response to a field in VASP, 4 runs (98 to 101 atoms): 3,255 to 4,077 s each on 16 vCPUs (AMD EPYC, Intel Xeon).", "r²SCAN+rVV10 force constants in VASP, 4 runs (98 to 101 atoms): 1,203 to 2,041 s each on 16 vCPUs (AMD EPYC).", "r²SCAN+rVV10 elastic constants in VASP, 6 runs (98 to 104 atoms): 1,847 to 3,117 s each on 16 vCPUs (AMD EPYC, Intel Xeon).", "HSE06 levels in VASP, 4 runs (98 to 101 atoms): 279 to 486 s each on 16 vCPUs (AMD EPYC, Intel Xeon).", "r²SCAN optical spectrum in VASP, 4 runs (98 to 101 atoms): 1,080 to 1,907 s each on 16 vCPUs (AMD EPYC)."]}